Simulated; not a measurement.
{"formula": "PdSiSb", "space_group": "P2_1/c", "property": "Mössbauer parameters", "of": {"nucleus": "121Sb"}, "method": {"name": "r²SCAN", "program": "dft", "known_error": "In our tests its isomer shifts missed 16 measured ones by 0.5 mm/s on average, and its quadrupole couplings missed 83 measured ones of various elements, three of them Sb's, by 10% in the median."}, "notes": ["The parameters are for atoms at rest. Velocities are for the γ ray of 37.13 keV. The coupling is eQVzz, for the ground level's tabulated quadrupole moment Q of −543 mb (Stone, IAEA, INDC(NDS)-0833, 2021).", "The isomer shift is against InSb, from the density at the nucleus by a straight line that is fitted to the measured shifts of 16 sites. In our tests that line put InSb itself at +0.47 mm/s, and not at zero. How well it ranks similar crystals hasn't been tested.", "Spin–orbit coupling is left out, which can move the gradients at and beside Sb. In our tests it moved some heavy elements' by next to nothing, and Bi's in Bi₂Se₃ by over half."], "caution": "The crystal's structure or ground state is in some doubt; see the notes after the results.", "structure": {"cell": {"a": 6.594, "b": 6.392, "c": 6.468, "beta": 120.42}, "sites": [["Pd", "4e", 0.2138, 0.0137, -0.0046], ["Si", "4e", 0.1528, 0.1406, 0.3169], ["Sb", "4e", 0.3371, 0.6219, 0.1787]], "relaxed_in": "r²SCAN", "starting_structure": "a guess, made by putting other elements into a known structure and scaling its cell"}, "values": {"sites": {"Sb": {"isomer_shift_mm_per_s": -0.62, "quadrupole_coupling_mm_per_s": -4.25, "Vzz_1e21_V_per_m2": 9.69, "asymmetry": 0.53, "Vzz_axis": "along a"}}}, "ground_state": {"method": "r²SCAN", "program": "dft", "energy_above_hull_meV_per_atom": 90, "magnetic_order": "none"}, "notes_on_the_results": {"notes": ["By Löwdin's projections, Sb's valence shell holds 1.66 s and 3.27 p electrons, of which the p orbital along the axis of Vzz holds 1.06 electrons, and the two across it 1.10 each on average. These counts move charge from anions to cations, so they compare only between sites with like neighbours, and to about 0.03 electron. In our tests an imbalance of under 0.2 electron followed the gradient poorly. In a few test crystals an s electron was worth about −19 mm/s of shift, and a p electron +1.", "The remaining notes are on the crystal's structure and ground state.", "Another structure of this formula, one built by analogy with a form of PtSiSb, in space group Pbca, lies 13 meV per atom below the crystal."]}, "run_times": {"this_property": ["r²SCAN single point with electric field gradients, 2 runs (12 atoms): 18 s (384 k-points) and 38 s (864 k-points) on 16 vCPUs (Intel Xeon).", "r²SCAN single point (12 atoms, 384 k-points): 24 s on 16 vCPUs (Intel Xeon).", "Together these used 21 vCPU-minutes."]}}